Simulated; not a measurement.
{"formula": "SrIr2Al5", "space_group": "Immm", "property": "optical response and colour of a metal", "method": {"name": "r²SCAN", "program": "dft", "known_error": "In our tests on 21 metals, its reflectance near 633 nm missed the measured one by 4 percentage points in the median, but by 19 to 28 in copper, TiN and AuAl₂, and in an earlier test by 38 in VN."}, "notes": ["The spectrum is that of independent particles, without local fields or spin–orbit coupling. The free electrons' damping isn't calculated, but taken as 0.1 eV. The transitions between bands are smeared by 0.1 eV, and their lifetimes, which would smooth peaks and dips, are left out.", "A reflectance is a flat surface's at normal incidence, and the colour is that of its mirror reflection in daylight. They and ε are means over polarisations. The film is free-standing and has that mean ε, and the sunlight is AM1.5G. The sphere is far smaller than the wavelength, and a value for a range is a mean over photon energy.", "The lowest plasmon is taken as the first energy at which ε₁ rises through zero with an ε₂ under 2, or under 5 if that zero is sharp. The strongest peak of energy loss can lie far higher. Over 8 eV ε₁ often grazes zero, so the plasmon can be many eV wide, and another zero could have counted. Its energy hasn't been tested against measurement."], "values": {"unscreened_plasma_energy_of_free_electrons_eV": 4.73, "least_unscreened_plasma_energy_over_polarisations_eV": 4.21, "polarisation_of_plasmon_and_onset": "along a", "lowest_plasmon_eV": 16.05, "interband_onset_eV": null, "reflectance_percent": {"450 nm": 45, "550 nm": 50, "633 nm": 62, "650 nm": 64}, "permittivity_at_633_nm": {"ε1": -8.3, "ε2": 12}, "interband_ε2": {"0.5 eV": 62, "0.75 eV": 44, "1 eV": 32, "1.25 eV": 28, "1.5 eV": 20, "2 eV": 11, "3 eV": 8.9, "5 eV": 7.1}, "plasmonic_quality_−ε1/ε2_at_633_nm": 0.7, "colour_CIELAB": {"L*": 77, "a*": 8, "b*": 8, "C*": 11}, "sunlight_absorbed_by_an_opaque_piece_percent": 38, "daylight_through_a_10_nm_film_percent": 40, "width_of_hyperbolic_range_eV": 0.0, "absorption_of_a_small_sphere_in_water_um2_per_um3": {"400 to 700 nm": 24, "700 to 1350 nm": 5.5}, "mean_interband_ε2_from_800_to_2500_nm": 35}, "structure": {"cell": {"a": 4.077, "b": 7.322, "c": 10.187}, "sites": [["Sr", "2a", 0, 0, 0], ["Ir", "4j", 0.5, 0, 0.2679], ["Al", "2d", 0.5, 0, 0.5], ["Al", "8l", 0, 0.1897, 0.3351]], "relaxed_in": "r²SCAN", "starting_structure": "a calculated one from the Alexandria database"}, "ground_state": {"method": "r²SCAN", "program": "dft", "energy_above_hull_meV_per_atom": 31, "magnetic_order": "none"}, "notes_on_the_results": {"notes": ["The free electrons' plasma energy is 4.73 eV (5.6 along a, 4.2 along b and 4.2 along c). The plasmon is given for light polarised along a, where the crystal conducts best. That polarisation's ε₁ first rises through zero at 3.67 eV, but with an ε₂ of 6.4 that is too damped to count as a plasmon. The lowest zero that is sharp, or has little loss, is the plasmon at 16.05 eV.", "Up to 8 eV, the mean ε₂ of the transitions between bands has a local peak of 9.0 at 4.6 eV. For light polarised along a, the ε₂ of the transitions between bands is already over 1 at 0.3 eV, the lowest energy that is looked at, so no onset is given. A clear window, in which it stays under 1 just above the plasmon, is looked for only where the plasmon lies under 5 eV.", "At 633 nm, by axis, ε is −7.8 + 12i along a, −12 + 13i along b and −5.6 + 10i along c. Depending on the polarisation, it reflects 62% along a, 69% along b and 57% along c, a contrast of 12 points.", "The absorption of a small sphere of it in water has no strong, clear peak between 0.5 and 5 eV, but rises to 68 μm² per μm³ by 5 eV. The sphere's plasmon needs ε₁ near −3.5 and a small ε₂.", "From 2.36 eV to 4.30 eV, ε₁ is negative for one polarisation and positive for another, and that is the widest of several such stretches. But to count as hyperbolic it has to be larger in size than ε₂ in both, and no such range is 0.05 eV wide. Within that stretch it comes nearest at 2.87 eV, where ε is −3.5 + 9.1i along a, −2.4 + 9.5i along b and 3.2 + 8.4i along c."]}, "run_times": {"this_property": ["r²SCAN single point with independent-particle optics (8 atoms, 432 k-points, 216-point k-mesh for the optics, 92 bands, k·p interpolation between the k-points): 57 s on 4 vCPUs (AMD EPYC)."]}}